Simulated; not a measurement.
{"formula": "Tl3SCl", "space_group": "C2/m", "property": "spin–orbit splittings at the band edges", "method": {"name": "r²SCAN with spin–orbit coupling", "program": "dft", "known_error": "In our tests on 11 semiconductors with no atom heavier than tellurium, r²SCAN's split-off energies were typically 5% under the measured ones (in Carrier and Wei, arXiv:cond-mat/0403409), while its gaps are usually too narrow, and its spin splittings have had only one test against measurement (Sakano et al., arXiv:1205.3005)."}, "notes": ["The bands, and so the gap, were made self-consistent with spin–orbit coupling, with no atom moved.", "The crystal has an inversion, which with time reversal keeps every level twofold, so no band's spins are split.", "Coordinates of k are in the reciprocal axes of the conventional cell."], "caution": "The crystal's structure or ground state is in some doubt; see the notes after the results.", "values": {"r²SCAN_gap_without_the_coupling_eV": 0.41, "r²SCAN_gap_with_the_coupling_eV": 0.32, "valence_top_at": "near k = (0.08, 0, −0.48)", "conduction_bottom_at": "zone-boundary point k = (0.5, 0.5, −0.5)", "valence_spin_splitting_meV": 0, "valence_spin_splitting_coefficient_α_eV_Å": 0, "conduction_spin_splitting_meV": 0, "conduction_spin_splitting_coefficient_α_eV_Å": 0}, "structure": {"cell": {"a": 12.25, "b": 4.056, "c": 12.13, "beta": 98.39}, "sites": [["Tl", "4i", 0.0943, 0, 0.2121], ["Tl", "4i", 0.1245, 0, 0.6093], ["Tl", "4i", 0.3817, 0, 0.0728], ["S", "4i", 0.254, 0, 0.8508], ["Cl", "4i", 0.3707, 0, 0.58]], "relaxed_in": "r²SCAN+rVV10", "starting_structure": "a calculated one from the Alexandria database"}, "ground_state": {"method": "r²SCAN+rVV10", "program": "dft", "energy_above_hull_meV_per_atom": 60, "magnetic_order": "none"}, "notes_on_the_results": {"notes": ["Without the coupling, neither edge is a threefold level that lies clear of the other bands, so no split-off energy is given.", "The remaining notes are on the crystal's structure and ground state.", "In r²SCAN+rVV10, a gap as narrow as this crystal's is often half the real one, or less."]}, "run_times": {"this_property": ["r²SCAN single point, 2 runs (10 atoms): 10 s (36 k-points) and 19 s (144 k-points) on 4 vCPUs (Intel Xeon).", "r²SCAN single point with band energies, 2 runs (10 atoms, 80 k-points): 7 s (bands at 54 k-points) and 13 s (bands at 158 k-points) on 16 vCPUs (Intel Xeon).", "r²SCAN+SOC single point with band energies (10 atoms, 80 k-points, with a search for the band edges over many further k-points): 21 s on 16 vCPUs (Intel Xeon).", "Together these used 13 vCPU-minutes."]}}